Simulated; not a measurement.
{"fragment": "SiHCl2", "formula": "SiHCl2", "covered_by": "F*, 20 in the cell, or 14.8 a nm²", "face": "Mo₃Si(110)", "about": "Part of a network of reactions for the thermal atomic layer deposition of Mo3Si on itself. The slab was cut from the crystal at rev-vdW-DF2's lattice (a = 4.891 Å), and is 6.7 Å thick, with its lowest 44% of atoms held and Si outermost. In rev-vdW-DF2 it had the lowest surface energy of 15 endings of 5 low-index faces that aren't polar, each in its smallest cell, at chemical potentials midway between those of the film's equilibria with its two neighbouring solids. In rev-vdW-DF2's tests of this slab with Cl, CO and an adatom, a finer k-mesh than the energies' moved an energy of adsorption by up to 0.008 eV (0.5%), a wider cell (where the site was the same) by 0.005 eV (0.3%), and more held layers by 0.05 eV (3.1%), where the percentages are of those energies' mean size.", "method": "Plane-wave PAW DFT in our DFT code. rev-vdW-DF2 made the structures and vibrations, from starts that learned potentials proposed, and r²SCAN+rVV10, optB88-vdW and RPBE are single points on those structures. optB88-vdW is close kin to rev-vdW-DF2, so their agreement shows little. RPBE has no dispersion, so it binds large fragments too weakly, to the slab and to each other. A star marks what is adsorbed. Energies are electronic, with no zero-point energy unless they say so. PET-MAD ran with D3 dispersion. The slab is Mo48Si24, with its lowest 32 atoms held, in a cell of 1.35 nm² by 22.5 Å, with a dipole correction. Its k-mesh is 2×2 shifted for structures and 3×3 shifted for energies, which are extrapolated from a Gaussian smearing of 0.2 eV. Each energy had a search for lower electronic states. rev-vdW-DF2's also tested for a magnet, and the other methods have spin only where it found one. In a bond or a structure the slab's atoms are marked (s) and the layer's (l), and z is from the slab's highest atom under the layer alone. Atoms count as bonded within 1.22 times the sum of their covalent radii plus 0.1 Å, and hollows of different stacking aren't told apart. Wavenumbers are with the slab held still, so by the reduced mass the stretch of a bond to one of its atoms is too low, by up to about half where that atom is much the lighter. The layer is held still too, so the stretch of a heavy atom's bond to one of its light atoms can be several times too low. The layer's copies are spectators, and whatever the equation names is added to them. Every structure has that same count, which stay whole on the slab but are arranged anew, and its energy is taken against the layer alone, as its own search arranged it, which needn't be the lowest way. What is added can squeeze the spectators into the rest of a small cell, which can cost more than on a wide face at this coverage. Only a metal atom that is added, bare or in a complex, may bond to spectators, and not if one of its ligands is their like. Any other bond to one counts as another species, and so as another step. Whether such a layer would form, or last at a process's temperature, isn't tested here.", "the_layer_alone_in_rev-vdW-DF2": {"copies_by_their_bonds": {"F to 1 Mo and 1 Si": 13, "F to 1 Si": 7}, "it_rebuilds_the_face": "It moves atoms of the slab by up to about 1.2 Å."}, "known_errors": ["Against 9 binding energies of H, O and small molecules on Ru, Rh and Ir, derived from measurements, the mean absolute error was 0.33 eV (29% of the mean size) in rev-vdW-DF2, 0.49 (43%) in r²SCAN+rVV10, 0.33 (29%) in optB88-vdW and 0.29 (25%) in RPBE. In rev-vdW-DF2, all of them were too strong. RPBE's error is mostly that of NH₃ and two alkanes, which it binds too weakly or not at all. In rev-vdW-DF2, 7 differences between them of over 0.2 eV (0.61 on average) were 25% off, and 100% had the right sign. So rev-vdW-DF2 missed our pass mark (0.2 eV and 25%, with differences under 50% off and 85% right in sign). Trends between faces are barely tested. No measured case had a halogen, a precursor or a large ligand, or was on Mo or a compound.", "That check is of clean faces. Among spectators only two values were checked, water's binding among O on Ru and CO's barrier to burning among O on Rh (with 0.44 of a layer, against the measured 0.5), and the mean absolute error was 0.18 eV (20% of the mean size) in rev-vdW-DF2, 0.33 (37%) in r²SCAN+rVV10, 0.18 (21%) in optB88-vdW and 0.27 (30%) in RPBE. These are too few for a pass.", "A lower arrangement may exist. A fragment that is no step's reactant has seldom had such a start.", "Of 161 random states and tops on covered faces, a search twice as long from another seed found one lower by over 0.1 eV for 29 (18%), by 1.12 eV at most, and only a higher one for 25. It found one for 1 of the 2 that had none.", "In 14 random cases with no spin in the narrower cells, VASP's r²SCAN+rVV10 gave the saddles' heights over their two ends within 0.008 eV of this program's on average (1.0% of their mean size), and 0.04 eV at worst."], "search": "The learned potential PET-MAD relaxed 120 starts, and then 64 changes to the lowest. Some were set aside, as a spectator rose out of contact with the slab (20 starts); one of the slab's atoms left its site (18 starts); it bonded to a spectator (7 starts); it broke up (3 starts). Another learned potential relaxed the lowest again. DFT relaxed 5 of the proposed structures.", "reaction": "2 HCl(g) + SiH4(g) → SiHCl2* + 2.5 H2(g)", "its_energy_eV": {"covered": {"rev-vdW-DF2": -1.78, "r²SCAN+rVV10": -2.09, "optB88-vdW": -1.97, "RPBE": -0.15, "range": "1.94 eV, 130% of their mean size (0.31 eV without RPBE)", "signs": "agree"}, "clean": {"rev-vdW-DF2": -2.85, "r²SCAN+rVV10": -2.9, "optB88-vdW": -2.84, "RPBE": -2.02}}, "rise_from_the_clean_face_eV": {"rev-vdW-DF2": 1.07, "r²SCAN+rVV10": 0.81, "optB88-vdW": 0.87, "RPBE": 1.88, "range": "1.07 eV, 92% of their mean size (0.26 eV without RPBE)", "signs": "agree"}, "in_rev-vdW-DF2": {"bonded": "Si to 1 Si; Cl to 1 Mo", "bonded_on_the_clean_face": "Si to 2 Mo and 2 Si; H to 1 Mo", "bonds_to_the_slab_Å": {"Si2–Si(s)": [2.35], "Cl4–Mo(s)": [2.62]}, "own_bonds_Å": {"Cl1–Si2": 2.05, "Si2–H3": 1.48, "Si2–Cl4": 2.18}, "bader_charge_e": 0.0, "bader_charges_e": {"Cl1": -0.7, "Si2": 1.91, "H3": -0.57, "Cl4": -0.63}, "work_function_eV": {"the_layer_alone": 6.29, "with_it": 5.86}, "wavenumbers_cm-1": "56 97 117 154 163 188 290 389 542 623 817 2208", "to_the_nearest_spectators_Å": ["Si2–F(l) 2.73", "Cl4–F(l) 2.81", "Cl4–F(l) 2.87"], "structure_Å": "Cl1 0.00 0.00 2.60; Si2 1.69 0.62 1.63; H3 2.43 1.46 2.61; Cl4 2.88 -1.17 1.27; Si(s) 1.50 0.96 -0.69; Mo(s) 3.14 -1.06 -1.34; F(l) 4.29 1.33 1.16; F(l) 2.77 -3.87 0.51; F(l) 0.64 -2.62 0.20"}, "notes_on_the_results": {"doubts": ["SiHCl2*, with the layer, moves an atom of the slab by about 1.19 Å, so it doesn't simply lie on the face as that was cut."]}, "run_times": ["a search for a fragment's layers with the learned potential PET-MAD (104 atoms): 5,550 s on 16 vCPUs (AMD EPYC).", "anneals by molecular dynamics, and relaxations with a learned potential, and not DFT (92 atoms): 136 s on one shared H100.", "relaxations with a learned potential, and not DFT, 2 runs (92 to 96 atoms): 2 s each on one shared H100.", "rev-vdW-DF2 relaxation of a slab in our DFT code, 10 runs (92 to 96 atoms): 102 to 193 s each on 16 vCPUs (AMD EPYC, Intel Xeon).", "rev-vdW-DF2 single point on a slab in our DFT code, with a search for lower electronic states, 3 runs (92 to 96 atoms): 34 to 366 s each on 16 vCPUs (AMD EPYC, Intel Xeon).", "a search for a fragment's poses with the learned potential PET-MAD (76 atoms): 436 s on 16 vCPUs (AMD EPYC).", "a search for a fragment's poses among spectators with the learned potential PET-MAD (96 atoms): 1,014 s on 16 vCPUs (AMD EPYC).", "r²SCAN+rVV10 single point on a slab in our DFT code, with a search for lower electronic states, 2 runs (92 to 96 atoms): 140 to 704 s each on 16 vCPUs (AMD EPYC, Intel Xeon).", "optB88-vdW single point on a slab in our DFT code, with a search for lower electronic states, 2 runs (92 to 96 atoms): 49 to 87 s each on 16 vCPUs (AMD EPYC).", "RPBE single point on a slab in our DFT code, with a search for lower electronic states, 2 runs (92 to 96 atoms): 63 to 77 s each on 16 vCPUs (AMD EPYC, Intel Xeon).", "rev-vdW-DF2 force constants of an adsorbate by finite differences in our DFT code (96 atoms): 430 s on 16 vCPUs (AMD EPYC)."]}